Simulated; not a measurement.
{"series": "Zr(CH3O)(MeCp)2(CH3)* + H* → Zr(CH3O)(MeCp)2* + CH4* (MeCp is methylcyclopentadienyl, C6H7), on the clean faces of conductors", "what_changes": "the face", "about": "These values are gathered from the members' own records, and the series may have further members that aren't given here. A pair of members is compared in the methods that have both. The methods disagree on it if two put it in opposite orders, each by more than any stated margin, and it's otherwise too close to tell if one is within that margin. Signs are counted likewise. A percentage is null where the mean size is within the margin. Agreement between methods doesn't show that they're right.", "quantities": [{"quantity": "the reaction's energy, in eV", "methods_and_checks": ["Plane-wave PAW DFT. rev-vdW-DF2 made the structures and vibrations, from starts that learned potentials proposed, and r²SCAN+rVV10, optB88-vdW and RPBE are single points on those structures. optB88-vdW is close kin to rev-vdW-DF2, so their agreement shows little, and RPBE has no dispersion, so it binds large fragments too weakly. A star marks what is adsorbed. Each fragment is alone in its cell on a clean face, where a film that grows is crowded and rough. Energies are electronic, with no zero-point energy unless they say so. Against 9 binding energies of H, O and small molecules on Ru, Rh and Ir, derived from measurements, the mean absolute error was 0.33 eV (29% of the mean size) in rev-vdW-DF2, 0.49 (43%) in r²SCAN+rVV10, 0.33 (29%) in optB88-vdW and 0.29 (25%) in RPBE. In rev-vdW-DF2, all of them were too strong. RPBE's error is mostly that of NH₃ and two alkanes, which it binds too weakly or not at all. In rev-vdW-DF2, 7 differences between them of over 0.2 eV (0.61 on average) were 25% off, and 100% had the right sign. So rev-vdW-DF2 missed our pass mark (0.2 eV and 25%, with differences under 50% off and 85% right in sign). Trends between faces are barely tested. No measured case had a halogen, a precursor or a large ligand, or was on Mo or a compound. In all 26 whole reactions that were checked against tabulated enthalpies (of metal halides, carbonyls and RuO₄), all four methods put the way from the gaseous precursor to the film too far uphill, by a mean 1.6 to 1.9 eV a molecule (47% to 57% of the mean size). Their spread doesn't show this error, and how it's shared among the steps is unknown."], "members": [{"member": "D0₂₃-ZrAl₃(110)", "note": "Zr(CH3O)(MeCp)2(CH3)* is taken as it lands from the gas, with no full bond from its Zr to the slab. A form with one may be much lower, and may be the one in which it lands on another face.", "rev-vdW-DF2": -0.85, "r²SCAN+rVV10": -0.77, "optB88-vdW": -0.81, "RPBE": -1.03}, {"member": "ZrSi₂(021)", "note": "Zr(CH3O)(MeCp)2(CH3)* is taken as it lands from the gas, with no full bond from its Zr to the slab. A form with one may be much lower, and may be the one in which it lands on another face.", "rev-vdW-DF2": -0.37, "r²SCAN+rVV10": -0.22, "optB88-vdW": -0.38, "RPBE": -0.14}], "agreement": {"margin": 0.05, "all methods but RPBE": {"on_each_member's_sign": {"agree": 2, "disagree": 0}, "on_each_pair's_order": {"agree": 1, "disagree": 0}}, "all methods": {"on_each_member's_sign": {"agree": 2, "disagree": 0}, "on_each_pair's_order": {"agree": 1, "disagree": 0}}, "r²SCAN+rVV10 against rev-vdW-DF2": {"on_each_member's_sign": {"agree": 2, "disagree": 0}, "on_each_pair's_order": {"agree": 1, "disagree": 0}, "mean_difference": 0.115, "mean_absolute_difference_as_percent_of_the_mean_size": 18.9, "mean_absolute_difference_in_changes_between_members_as_percent_of_their_mean_size": 14.6}, "optB88-vdW against rev-vdW-DF2": {"on_each_member's_sign": {"agree": 2, "disagree": 0}, "on_each_pair's_order": {"agree": 1, "disagree": 0}, "mean_difference": 0.015, "mean_absolute_difference_as_percent_of_the_mean_size": 4.1, "mean_absolute_difference_in_changes_between_members_as_percent_of_their_mean_size": 10.4}, "RPBE against rev-vdW-DF2": {"on_each_member's_sign": {"agree": 2, "disagree": 0}, "on_each_pair's_order": {"agree": 1, "disagree": 0}, "mean_difference": 0.025, "mean_absolute_difference_as_percent_of_the_mean_size": 33.6, "mean_absolute_difference_in_changes_between_members_as_percent_of_their_mean_size": 85.4}}}, {"quantity": "the barrier, as the rise from the reactants to the highest of them, the top and the products, in eV", "methods_and_checks": ["Plane-wave PAW DFT. rev-vdW-DF2 made the structures and vibrations, from starts that learned potentials proposed, and r²SCAN+rVV10, optB88-vdW and RPBE are single points on those structures. optB88-vdW is close kin to rev-vdW-DF2, so their agreement shows little, and RPBE has no dispersion, so it binds large fragments too weakly. A star marks what is adsorbed. Each fragment is alone in its cell on a clean face, where a film that grows is crowded and rough. Energies are electronic, with no zero-point energy unless they say so. Against 15 barriers of small molecules on Ru, Rh, Ir and NiAl, derived from measurements (three are those of functionals that match molecular beams, one of them RPBE), the mean absolute error was 0.41 eV (46% of the mean size) in rev-vdW-DF2, 0.50 (55%) in r²SCAN+rVV10, 0.35 (39%) in optB88-vdW and 0.16 (18%) in RPBE. On average rev-vdW-DF2 put the 7 from the gas 0.56 eV (77%) too low, the 5 splittings on the surface 0.29 eV (31%) too low and the 3 recombinations 0.28 eV (22%) too high. In rev-vdW-DF2, 29 differences between them of over 0.2 eV (0.87 on average) were 58% off, and 86% had the right sign. So rev-vdW-DF2 missed our pass mark (0.2 eV and 25%, with differences under 50% off and 85% right in sign). RPBE met it. Trends between faces are barely tested. No measured case had a halogen, a precursor or a large ligand, or was on Mo or a silicide. In all 26 whole reactions that were checked against tabulated enthalpies (of metal halides, carbonyls and RuO₄), all four methods put the way from the gaseous precursor to the film too far uphill, by a mean 1.6 to 1.9 eV a molecule (47% to 57% of the mean size). Their spread doesn't show this error, and how it's shared among the steps is unknown."], "members": [{"member": "D0₂₃-ZrAl₃(110)", "note": "Zr(CH3O)(MeCp)2(CH3)* is taken as it lands from the gas, with no full bond from its Zr to the slab. A form with one may be much lower, and may be the one in which it lands on another face.", "rev-vdW-DF2": 0.66, "r²SCAN+rVV10": 0.71, "optB88-vdW": 0.71, "RPBE": 0.85}, {"member": "ZrSi₂(021)", "note": "Zr(CH3O)(MeCp)2(CH3)* is taken as it lands from the gas, with no full bond from its Zr to the slab. A form with one may be much lower, and may be the one in which it lands on another face. ", "rev-vdW-DF2": 1.63, "r²SCAN+rVV10": 1.82, "optB88-vdW": 1.61, "RPBE": 1.41}], "agreement": {"margin": 0.05, "all methods but RPBE": {"on_each_member's_sign": {"agree": 2, "disagree": 0}, "on_each_pair's_order": {"agree": 1, "disagree": 0}}, "all methods": {"on_each_member's_sign": {"agree": 2, "disagree": 0}, "on_each_pair's_order": {"agree": 1, "disagree": 0}}, "r²SCAN+rVV10 against rev-vdW-DF2": {"on_each_member's_sign": {"agree": 2, "disagree": 0}, "on_each_pair's_order": {"agree": 1, "disagree": 0}, "mean_difference": 0.12, "mean_absolute_difference_as_percent_of_the_mean_size": 10.5, "mean_absolute_difference_in_changes_between_members_as_percent_of_their_mean_size": 14.4}, "optB88-vdW against rev-vdW-DF2": {"on_each_member's_sign": {"agree": 2, "disagree": 0}, "on_each_pair's_order": {"agree": 1, "disagree": 0}, "mean_difference": 0.015, "mean_absolute_difference_as_percent_of_the_mean_size": 3.1, "mean_absolute_difference_in_changes_between_members_as_percent_of_their_mean_size": 7.2}, "RPBE against rev-vdW-DF2": {"on_each_member's_sign": {"agree": 2, "disagree": 0}, "on_each_pair's_order": {"agree": 1, "disagree": 0}, "mean_difference": -0.015, "mean_absolute_difference_as_percent_of_the_mean_size": 17.9, "mean_absolute_difference_in_changes_between_members_as_percent_of_their_mean_size": 42.3}}}]}